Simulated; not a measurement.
{"film": "amorphous In₂O₃", "guest": "Cs", "charge": "+1", "method": "Plane-wave PAW DFT in our DFT code, at Γ, in fixed periodic cells with one added atom of the guest. Many starts were proposed by a learned potential, and r²SCAN found every structure here, with a cutoff of 330 eV, coarse grids and a held total spin. Energies are single points at those structures, with a free spin and the program's search for lower electronic states, in r²SCAN, r²SCAN+rVV10 and PBEsol at 570 eV, and in HSE06 and DD-PBE0 at 510 eV. (The cutoffs are smooth, and the program's warnings quote their upper ends, 10% higher.) Another method may prefer another site, spin or path than r²SCAN's. DD-PBE0 is PBE0 with 1/ε∞ of exact exchange, here 0.23. A full shell with a wide gap was tested for a magnetic state only in r²SCAN. There is no spin–orbit coupling, and no thermal or zero-point term. A cell's highest filled and lowest empty Kohn–Sham levels are given where they lie at the guest, shifted for its images, which can put them outside the gap.", "cells": "The film is modelled by 6 periodic cells, with no surface, which were chosen from 8 for a low energy and a wide gap. First the learned potential PET-MAD-S 1.6 quenched them from the melt at a median rate of about 60 K/ps, with springs to keep hot anions from pairing. r²SCAN, in an earlier build of our DFT code, then aged each by keeping whichever of over 100 local disturbances lowered it, and r²SCAN+rVV10 relaxed it to zero stress. This record uses 2 of them.", "check_against_measurements": "This film and charge haven't been checked. In the method's main check, which it missed, singly charged ions' barriers in SiO₂ and As₂Se₃ were about a quarter too low. Six looser comparisons were from 56% too low to 31% too high, and four disputed or doubtful measurements were missed by factors of 2 to 9.", "known_errors": "Cells' barriers scatter by a median 21% of their mean. A missed chain leaves a barrier too high, and a missed site too low. Searched twice as hard from another seed, 11 barriers under 2.8 eV moved by a mean of 7% (37% at worst). Higher ones are usually too high: 11 moved by a mean of 12% (39% at worst), mostly downwards. The RPA, at r²SCAN's structures, differed from 113 full shells' barriers by a mean of 4%, and VASP's r²SCAN from 14 barriers by 1%. In cells four times as large, 9 barriers at charge +1 moved by a mean of 1.4%, and 3 other saddles weren't found again. Real films have rarer and deeper traps, and other defects, than a few small cells do.", "film_alone": {"atoms_in_a_cell": {"In": 42, "O": 63}, "density_g_per_cm3": 7.13, "r²SCAN_permittivity_at_Γ_as_a_median_of_three_cells": {"static": 15.25, "optical": 4.4}, "gap_at_Γ_eV": {"r²SCAN": 1.14, "r²SCAN+rVV10": 1.1, "PBEsol": 0.56, "HSE06": 2.1, "DD-PBE0": 2.64}}, "definitions": "A cell's barrier is the highest top on the lowest chain of hops found that takes the guest from its lowest site to a site at least 10 Å away, and counts from the lowest site. The search, in r²SCAN, pulled the guest from the low sites in many directions, ran elastic bands between some of them, converged the saddles that mattered, and relaxed to both sides of each. The other methods were run only at the first site and r²SCAN's one or two highest tops, so they can miss their own highest. It's that atom's own barrier, with no field and no other defect. The charge is the whole cell's, and the barrier has no correction for its images. The film's strain energy is that of its atoms as they stand, with the guest taken away, over the untouched film. Its lasting change compares the last site with the first, each emptied and relaxed. Two of the film's atoms count as bonded up to 0.33 Å over their covalent radii's sum, unless both are Si, Ge, B or P and they share two or more N, O or C neighbours. A bond is listed as broken or made only if their distance also changes by over 0.5 Å, and a metal's contacts with metals, Si or Ge aren't listed.", "this_charge's_mean_energy_over_the_stablest_at_mid-gap_eV": {"r²SCAN": 0.0, "HSE06": 0.0}, "mean_barrier_eV": {"r²SCAN": 3.94, "r²SCAN+rVV10": 3.94, "PBEsol": 3.59, "HSE06": 3.87, "DD-PBE0": 3.88}, "methods_spread_percent_of_r²SCAN's": 9, "methods_agree_on_the_cells'_order": true, "rates": {"about": "log₁₀ of the rate a second of such a move, from each method's mean barrier, with an assumed prefactor of 10¹³ a second, no field, and the film and the charge unchanged. An error of 0.2 eV is 1.5 powers of ten at 400 °C.", "100 °C": {"r²SCAN": -40.2, "r²SCAN+rVV10": -40.2, "PBEsol": -35.5, "HSE06": -39.3, "DD-PBE0": -39.4, "r²SCAN's_slowest_and_fastest_cells": [-49.0, -31.5]}, "400 °C": {"r²SCAN": -16.5, "r²SCAN+rVV10": -16.5, "PBEsol": -13.9, "HSE06": -16.0, "DD-PBE0": -16.0, "r²SCAN's_slowest_and_fastest_cells": [-21.3, -11.7]}}, "by_cell": {"cell 1": {"search": "7 paths that a learned potential proposed, 271 pulls and 7 bands met 147 sites and 35 converged saddles, in 13,809 force calls, of which the last 4,708 gained little or nothing.", "barrier_eV": {"r²SCAN": 3.29, "r²SCAN+rVV10": 3.3, "PBEsol": 2.95, "HSE06": 3.26, "DD-PBE0": 3.27}, "r²SCAN": {"lowest_site": {"film's_bonds_changed": {"broken": {"In–O": 14}, "made": {"In–O": 13}}, "neighbours_Å": "O 2.65, O 2.77, O 2.77, O 2.81, O 2.86, O 2.99, O 3.09, In 3.16, O 3.19, O 3.42, O 3.61", "guest's_Bader_charge_e": 0.8, "cell's_moment_μB": 0, "film's_strain_energy_eV": 3.38, "atoms_within_3.6_Å_of_the_guest_xyz": "O 0.06 2.64 -0.14; O 0.28 -2.50 -1.16; O 1.35 0.66 -2.33; O -1.95 0.90 1.82; O 0.82 -1.44 2.33; O -2.60 -1.00 -1.08; O 0.75 1.33 2.69; In 0.16 -2.97 1.05; O -1.78 -2.20 1.47; In 2.14 -1.30 -2.01; In -3.32 0.42 0.24; In -0.73 2.84 1.73; In -0.64 -0.29 3.35; In 1.78 2.64 -1.25; O 3.19 -1.21 -0.22"}, "highest_top": {"distance_from_the_lowest_site_Å": 5.5, "film's_bonds_changed_since_then": {"broken": {"In–O": 19}, "made": {"In–O": 18}}, "neighbours_Å": "O 2.58, O 2.70, O 2.88, O 2.91, O 2.97, In 2.99, O 3.06, O 3.16, In 3.32, O 3.46", "guest's_Bader_charge_e": 0.8, "cell's_moment_μB": 0, "highest_filled_level": {"over_the_film's_valence_edge_eV": 0.1, "share_on_the_guest": 0.0}, "film's_strain_energy_eV": 6.68, "atoms_within_3.6_Å_of_the_guest_xyz": "O -0.32 2.06 -1.53; O 1.84 -1.98 0.02; O -1.95 0.45 2.07; O 2.53 1.35 -0.49; O -1.47 -2.58 -0.06; In -0.23 0.03 2.98; O 1.16 2.18 1.81; O -3.14 0.03 -0.32; In 1.69 1.49 -2.32; In -1.62 -2.00 -2.10; In -2.37 1.69 -1.62; In -2.52 -1.56 1.58; O -0.46 -2.05 2.66; In 3.33 -0.61 -0.54; O -2.09 -0.17 -2.76; In 1.77 -2.22 2.10"}, "hops": [{"top_eV": 2.54, "neighbours_at_the_top_Å": "O 2.58, O 2.70, O 2.85, O 2.91, In 2.94, O 2.95, O 3.07, O 3.10, In 3.14, O 3.22, O 3.35", "next_site_eV": 0.93, "neighbours_there_Å": "O 2.65, O 2.89, O 2.92, In 2.95, O 3.01, O 3.03, O 3.07, O 3.18, In 3.29, In 3.40, O 3.43, O 3.47", "guest_moves_Å": 2.1, "film's_largest_move_Å": 1.7, "lesser_sites_passed": 8}, {"top_eV": 3.21, "neighbours_at_the_top_Å": "O 2.62, O 2.67, O 2.69, O 2.79, In 2.84, In 2.87, O 2.88, O 2.90, In 3.05, O 3.07, O 3.59", "next_site_eV": 1.29, "neighbours_there_Å": "O 2.64, O 2.67, O 2.80, O 2.80, O 2.84, In 2.87, O 2.91, O 2.93, In 3.06, In 3.11", "guest_moves_Å": 4.5, "film's_largest_move_Å": 1.7, "lesser_sites_passed": 3}, {"top_eV": 3.22, "neighbours_at_the_top_Å": "O 2.46, O 2.57, O 2.65, O 2.72, O 2.79, O 2.80, In 2.84, In 2.89", "next_site_eV": 0.26, "neighbours_there_Å": "O 2.76, O 2.77, O 2.81, O 2.82, O 2.85, O 2.91, O 2.95, In 3.02, In 3.08, O 3.19, O 3.53", "guest_moves_Å": 3.4, "film's_largest_move_Å": 1.8, "lesser_sites_passed": 3}, {"top_eV": 3.29, "neighbours_at_the_top_Å": "O 2.58, O 2.70, O 2.88, O 2.91, O 2.97, In 2.99, O 3.06, O 3.16, In 3.32, O 3.46", "next_site_eV": 0.14, "neighbours_there_Å": "O 2.73, O 2.84, O 2.85, O 3.05, O 3.06, O 3.07, In 3.10, In 3.12, O 3.13, O 3.30, O 3.34, In 3.35, O 3.37, O 3.42, In 3.49", "guest_moves_Å": 5.5, "film's_largest_move_Å": 2.1, "lesser_sites_passed": 9}, {"top_eV": 2.7, "neighbours_at_the_top_Å": "O 2.58, O 2.64, O 2.67, O 2.83, O 2.87, In 2.92, In 2.93, O 3.02, O 3.09, O 3.30", "next_site_eV": 0.95, "neighbours_there_Å": "O 2.60, O 2.65, O 2.81, O 2.83, O 2.84, O 2.93, In 2.98, In 3.00, In 3.02, O 3.08, O 3.10, O 3.16, O 3.35", "guest_moves_Å": 3.1, "film's_largest_move_Å": 2.0}, {"top_eV": 2.88, "neighbours_at_the_top_Å": "O 2.58, O 2.61, O 2.64, O 2.65, O 2.91, O 2.92, In 2.93, In 2.95, O 3.19, O 3.38, O 3.38", "next_site_eV": 2.47, "neighbours_there_Å": "O 2.59, O 2.66, O 2.68, O 2.71, O 2.93, O 2.95, In 3.01, In 3.01, O 3.02, In 3.04, O 3.15, O 3.40", "guest_moves_Å": 4.3, "film's_largest_move_Å": 2.0, "lesser_sites_passed": 5}], "film's_bonds_changed_at_the_end": {"broken": {"In–O": 25}, "made": {"In–O": 24}}, "lasting_change_in_the_film_eV": -0.41}}, "cell 2": {"search": "5 paths that a learned potential proposed, 160 pulls and 10 bands met 123 sites and 29 converged saddles, in 11,165 force calls, of which the last 4,721 gained little or nothing.", "barrier_eV": {"r²SCAN": 4.59, "r²SCAN+rVV10": 4.58, "PBEsol": 4.24, "HSE06": 4.47, "DD-PBE0": 4.49}, "r²SCAN": {"lowest_site": {"film's_bonds_changed": {"broken": {"In–O": 11}, "made": {"In–O": 13}}, "neighbours_Å": "O 2.68, O 2.70, O 2.77, O 2.79, O 2.95, O 2.99, In 3.12, O 3.21, O 3.44, O 3.48, O 3.49", "guest's_Bader_charge_e": 0.81, "cell's_moment_μB": 0, "film's_strain_energy_eV": 2.25, "atoms_within_3.6_Å_of_the_guest_xyz": "O -1.02 -2.47 0.25; O -0.58 1.68 -2.03; O -1.76 1.95 0.89; O -0.96 -0.12 2.61; O 2.47 0.61 -1.48; O 2.57 0.52 1.42; In 2.26 2.14 -0.17; O -1.02 -1.24 -2.77; In 0.70 -3.09 -0.70; O 1.06 2.98 1.36; In 1.32 1.20 2.98; O 2.46 -2.43 0.43; O 1.77 -2.06 -2.19; In -1.60 -2.13 2.32"}, "highest_top": {"distance_from_the_lowest_site_Å": 2.2, "film's_bonds_changed_since_then": {"broken": {"In–O": 15}, "made": {"In–O": 15}}, "neighbours_Å": "O 2.61, O 2.67, O 2.79, O 2.86, O 2.95, In 2.97, O 3.04, O 3.42", "guest's_Bader_charge_e": 0.84, "cell's_moment_μB": 0, "film's_strain_energy_eV": 6.84, "atoms_within_3.6_Å_of_the_guest_xyz": "O 0.10 -1.03 -2.40; O -1.94 0.07 1.84; O 0.81 1.02 2.47; O -1.49 2.26 -0.91; O 2.42 0.67 -1.55; In 2.89 -0.65 0.13; O 1.89 -1.69 1.67; In -2.93 1.25 0.54; In -1.92 -1.40 -2.31; O 2.44 -1.95 -1.35; O -3.20 -0.19 -1.21"}, "hops": [{"top_eV": 0.54, "neighbours_at_the_top_Å": "O 2.70, O 2.71, O 2.72, O 2.78, O 2.95, O 3.08, O 3.17, In 3.18, O 3.39, O 3.39", "next_site_eV": 0.13, "neighbours_there_Å": "O 2.70, O 2.70, O 2.72, O 2.78, O 2.96, O 3.09, In 3.19, O 3.23, O 3.49, O 3.52, O 3.66", "guest_moves_Å": 0.2, "film's_largest_move_Å": 1.2, "lesser_sites_passed": 1}, {"top_eV": 4.59, "neighbours_at_the_top_Å": "O 2.61, O 2.67, O 2.79, O 2.86, O 2.95, In 2.97, O 3.04, O 3.42", "next_site_eV": 1.41, "neighbours_there_Å": "O 2.71, O 2.77, O 2.79, O 2.82, O 2.94, O 2.96, O 3.00, O 3.38, O 3.40, O 3.62", "guest_moves_Å": 5.0, "film's_largest_move_Å": 3.0, "lesser_sites_passed": 2}, {"top_eV": 3.18, "neighbours_at_the_top_Å": "O 2.51, O 2.60, O 2.78, O 2.79, O 2.83, O 2.93, In 3.00, O 3.04, In 3.16, O 3.21, O 3.23, O 3.33", "next_site_eV": 2.55, "neighbours_there_Å": "O 2.60, O 2.64, O 2.66, O 2.80, O 2.88, O 2.90, In 2.98, O 3.04, In 3.17, O 3.46, O 3.50", "guest_moves_Å": 2.6, "film's_largest_move_Å": 2.8, "lesser_sites_passed": 3}, {"top_eV": 3.03, "neighbours_at_the_top_Å": "O 2.50, O 2.62, O 2.62, O 2.74, In 2.82, O 2.83, O 2.95, O 3.04, O 3.07, In 3.12, In 3.16, O 3.24", "next_site_eV": 1.09, "neighbours_there_Å": "O 2.60, O 2.74, O 2.76, O 2.86, O 2.87, O 3.06, O 3.26", "guest_moves_Å": 1.5, "film's_largest_move_Å": 2.2, "lesser_sites_passed": 1}, {"top_eV": 2.6, "neighbours_at_the_top_Å": "O 2.68, O 2.71, O 2.73, O 2.84, O 2.84, O 2.88, In 3.10, O 3.26, In 3.29", "next_site_eV": 1.78, "neighbours_there_Å": "O 2.70, O 2.75, O 2.88, O 2.89, O 2.95, In 3.11, O 3.12, O 3.25, In 3.27, O 3.32, O 3.41", "guest_moves_Å": 1.4, "film's_largest_move_Å": 2.7, "lesser_sites_passed": 1}, {"top_eV": 3.41, "neighbours_at_the_top_Å": "O 2.59, O 2.81, O 2.85, O 2.90, In 2.95, O 3.06, O 3.13, O 3.15, In 3.21, O 3.30, O 3.50", "next_site_eV": 3.06, "neighbours_there_Å": "O 2.59, O 2.72, O 2.78, O 2.88, O 2.89, In 3.15, O 3.15, In 3.19, O 3.46, O 3.48, O 3.56", "guest_moves_Å": 2.0, "film's_largest_move_Å": 2.3, "lesser_sites_passed": 1}], "film's_bonds_changed_at_the_end": {"broken": {"In–O": 24}, "made": {"In–O": 21}}, "lasting_change_in_the_film_eV": 0.85}}}, "run_times": ["further relaxations at one charge, in r²SCAN at the searches' cutoff, in our DFT code, 2 runs (106 atoms): 82 to 95 s each on one H100.", "a stretch of the search for hops, in r²SCAN at the searches' cutoff, in our DFT code, 4 runs (106 atoms): 322 to 821 s each on one H100.", "searches for saddles and their ends with a learned potential, and not DFT, 4 runs (106 atoms): 587 to 802 s each on one shared H100.", "saddles from proposed paths, in r²SCAN at the searches' cutoff, in our DFT code, 2 runs (106 atoms): 174 to 179 s each on one H100.", "single points in r²SCAN, with the search for lower states, in our DFT code, 8 runs (105 to 106 atoms): 131 to 564 s each on 8 vCPUs (AMD EPYC 9755).", "single points in r²SCAN, then r²SCAN+rVV10, then PBEsol, with the search for lower states, in our DFT code, 5 runs (106 atoms): 138 to 181 s each on 8 vCPUs (AMD EPYC 9755).", "single points in HSE06, then DD-PBE0, with the search for lower states, in our DFT code, 5 runs (106 atoms): 30 to 43 s each on one H100.", "relaxations of the film with the guest taken out, in r²SCAN at the searches' cutoff, in our DFT code, 2 runs (105 atoms): 590 to 666 s each on 4 vCPUs (AMD EPYC 9755)."]}